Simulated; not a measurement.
{"formula": "Rb2IrAgH6", "space_group": "P-3m1", "property": "spin–orbit splittings at the band edges", "method": {"name": "r²SCAN with spin–orbit coupling", "program": "dft", "known_error": "In our tests on 11 semiconductors with no atom heavier than tellurium, r²SCAN's split-off energies were typically 5% under the measured ones (in Carrier and Wei, arXiv:cond-mat/0403409), while its gaps are usually too narrow, and its spin splittings have had only one test against measurement (Sakano et al., arXiv:1205.3005)."}, "notes": ["The bands, and so the gap, were made self-consistent with spin–orbit coupling, with no atom moved.", "The crystal has an inversion, which with time reversal keeps every level twofold, so no band's spins are split.", "The remaining notes are on the crystal's structure and ground state.", "The gap in r²SCAN is typically 20 to 30% too narrow, by our tests.", "With spin–orbit coupling a gap in r²SCAN is usually too narrow, so it needn't be nearer the real one than the gap without."], "caution": "Some of these results are doubtful; see the notes after them.", "values": {"r²SCAN_gap_without_the_coupling_eV": 3.19, "r²SCAN_gap_with_the_coupling_eV": 3.05, "valence_top_at": "Γ", "conduction_bottom_at": "L", "valence_spin_splitting_meV": 0, "valence_spin_splitting_coefficient_α_eV_Å": 0, "conduction_spin_splitting_meV": 0, "conduction_spin_splitting_coefficient_α_eV_Å": 0}, "structure": {"cell": {"a": 5.96, "c": 5.358}, "sites": [["Rb", "2d", "1/3", "2/3", 0.2339], ["Ir", "1a", 0, 0, 0], ["Ag", "1b", 0, 0, 0.5], ["H", "6i", 0.1361, 0.8639, 0.8279]], "relaxed_in": "r²SCAN", "starting_structure": "a calculated one from the Alexandria database"}, "ground_state": {"method": "r²SCAN", "program": "dft", "energy_above_hull_meV_per_atom": 14, "magnetic_order": "none"}, "notes_on_the_results": {"notes": ["Without the coupling, the valence edge at Γ has three levels within 411 meV. With it, the second pair of levels there lies 205 meV lower than the first, and the third 642 meV lower. The closest fit to one threefold level has a split-off energy of 393 meV. That doesn't count as a value, since levels so far apart may be unrelated, and fit by chance.", "Without the coupling, the conduction edge isn't a threefold level that lies clear of the other bands, so it gets no split-off energy."]}, "run_times": {"this_property": ["r²SCAN+SOC single point with band energies (10 atoms, 80 k-points, with a search for the band edges over many further k-points): 8 s on 16 vCPUs (AMD EPYC)."]}}